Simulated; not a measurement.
{"formula": "AgZn4Al2", "space_group": "R-3m", "property": "Bader charges", "method": {"name": "r²SCAN, with Bader's analysis of the density", "program": "our DFT code", "known_error": "In our tests on over 100 crystals, our DFT code's and VASP's mean charges of an element differed by 0.01 e in the median, and by about 0.3 e at most, in perchlorates, where our DFT code's match a calculation with all the electrons."}, "notes": ["Sites are numbered by element in the order of the structure's list, and are given only where an element's atoms differ by 0.05 e or more.", "A Bader charge is not an oxidation state: in a salt it's usually smaller, and in an alloy it also counts how the atoms share the space.", "Our own script averages the atoms' charges, and gives any maximum of the density on a bond between two like atoms of a non-metal or metalloid to those atoms.", "Electrons between the atoms, as in an electride, count as an atom's unless the density has a maximum there."], "structure": {"cell": {"a": 2.795, "c": 49.478}, "sites": [["Ag", "3a", 0, 0, 0], ["Zn", "6c", 0, 0, 0.1447], ["Zn", "6c", 0, 0, 0.2876], ["Al", "6c", 0, 0, 0.2344]], "relaxed_in": "r²SCAN", "starting_structure": "a calculated one from the Alexandria database"}, "values": {"mean_charges_e": {"Ag": -0.17, "Zn": -0.1, "Al": 0.28}, "charges_of_unlike_sites_e": {"Zn1": -0.17, "Zn2": -0.02}, "mean_basin_volumes_Å3": {"Ag": 16.7, "Zn": 15.8, "Al": 15.8}}, "ground_state": {"method": "r²SCAN", "program": "our DFT code", "energy_above_hull_meV_per_atom": 121, "magnetic_order": "none"}, "run_times": {"this_property": ["Our DFT code, r²SCAN single point with Bader charges (7 atoms, 784 k-points): 25 s on 4 vCPUs (Intel Xeon)."]}}